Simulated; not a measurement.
{"series": "H₂S splitting across the bonds of organosilicate glass (SiCOH) with two methyl groups to three Si", "what_changes": "the bond", "about": "These values are gathered from the members' own records, and the series may have further members that aren't given here. A pair of members is compared in the methods that have both. The methods disagree on it if two put it in opposite orders, each by more than any stated margin, and it's otherwise too close to tell if one is within that margin. Signs are counted likewise. A percentage is null where the mean size is within the margin. Agreement between methods doesn't show that they're right.", "quantities": [{"quantity": "the lowest top over the free gas, in eV", "methods_and_checks": ["Plane-wave PAW DFT in VASP 6.6.1, at Γ, in periodic amorphous cells with no surface, which a learned potential quenched or annealed and DFT relaxed. The learned potential PET-MAD searched the bonds, and r²SCAN+rVV10 repeated a few. The other methods are single points at its structures. A molecule H–Y splits across a bond M–X, to give M–Y and X–H. It reacts, with no second one to help it, and energies have no zero-point term. A top is a path's highest saddle, and its barrier counts from the lowest minimum found before it, inside the film. A lowest value is among the few bonds that DFT repeated, and a typical one is a mean over about three near the potential's median. Energies over the free gas include the strain of making room in a cell of fixed volume, which a surface would spare, and which can outweigh the bonds' own energies in a dense film or for a large molecule. At a metal, Y usually ends among several cations, of which M is only one and needn't be the nearest, so a film's different bonds can give much the same products. In a silicate X may have no second Si, so that the reaction there cuts no bridge between two Si. These reactions missed our thin check against measurements: the lowest energies of reaction were about 1.1 eV (530%) too low, the measured ones lay between our lowest and typical ones, and one of three orders was wrong. In small molecules all four functionals put such tops about 0.2 eV (15%) under CCSD(T)'s, so their agreement doesn't bound the error. A typical value is also unsure by about 0.2 eV (11 to 27%), from the choice of bonds. In films with a metal, a harder search moved values by up to 0.4 eV (about half their size), and a large molecule's typical ones by far more."], "members": [{"member": "Si–CH₃", "r²SCAN+rVV10": 1.97, "r²SCAN": 2.27, "rev-vdW-DF2": 1.97, "PBE0-D3(BJ)": 2.04}, {"member": "Si–O", "r²SCAN+rVV10": 1.38, "r²SCAN": 1.66, "rev-vdW-DF2": 1.32, "PBE0-D3(BJ)": 1.37}], "agreement": {"margin": 0.1, "all methods": {"on_each_member's_sign": {"agree": 2, "disagree": 0}, "on_each_pair's_order": {"agree": 1, "disagree": 0}}, "r²SCAN against r²SCAN+rVV10": {"on_each_member's_sign": {"agree": 2, "disagree": 0}, "on_each_pair's_order": {"agree": 1, "disagree": 0}, "mean_difference": 0.29, "mean_absolute_difference_as_percent_of_the_mean_size": 17.3, "mean_absolute_difference_in_changes_between_members_as_percent_of_their_mean_size": 3.4}, "rev-vdW-DF2 against r²SCAN+rVV10": {"on_each_member's_sign": {"agree": 2, "disagree": 0}, "on_each_pair's_order": {"agree": 1, "disagree": 0}, "mean_difference": -0.03, "mean_absolute_difference_as_percent_of_the_mean_size": 1.8, "mean_absolute_difference_in_changes_between_members_as_percent_of_their_mean_size": 10.2}, "PBE0-D3(BJ) against r²SCAN+rVV10": {"on_each_member's_sign": {"agree": 2, "disagree": 0}, "on_each_pair's_order": {"agree": 1, "disagree": 0}, "mean_difference": 0.03, "mean_absolute_difference_as_percent_of_the_mean_size": 2.4, "mean_absolute_difference_in_changes_between_members_as_percent_of_their_mean_size": 13.6}}}, {"quantity": "the barrier at the bond with the lowest top, in eV", "methods_and_checks": ["Plane-wave PAW DFT in VASP 6.6.1, at Γ, in periodic amorphous cells with no surface, which a learned potential quenched or annealed and DFT relaxed. The learned potential PET-MAD searched the bonds, and r²SCAN+rVV10 repeated a few. The other methods are single points at its structures. A molecule H–Y splits across a bond M–X, to give M–Y and X–H. It reacts, with no second one to help it, and energies have no zero-point term. A top is a path's highest saddle, and its barrier counts from the lowest minimum found before it, inside the film. A lowest value is among the few bonds that DFT repeated, and a typical one is a mean over about three near the potential's median. Energies over the free gas include the strain of making room in a cell of fixed volume, which a surface would spare, and which can outweigh the bonds' own energies in a dense film or for a large molecule. At a metal, Y usually ends among several cations, of which M is only one and needn't be the nearest, so a film's different bonds can give much the same products. In a silicate X may have no second Si, so that the reaction there cuts no bridge between two Si. These reactions missed our thin check against measurements: the lowest energies of reaction were about 1.1 eV (530%) too low, the measured ones lay between our lowest and typical ones, and one of three orders was wrong. In small molecules all four functionals put such tops about 0.2 eV (15%) under CCSD(T)'s, so their agreement doesn't bound the error. A typical value is also unsure by about 0.2 eV (11 to 27%), from the choice of bonds. In films with a metal, a harder search moved values by up to 0.4 eV (about half their size), and a large molecule's typical ones by far more."], "members": [{"member": "Si–CH₃", "r²SCAN+rVV10": 2.17, "r²SCAN": 2.18, "rev-vdW-DF2": 2.08, "PBE0-D3(BJ)": 2.24}, {"member": "Si–O", "r²SCAN+rVV10": 1.79, "r²SCAN": 1.8, "rev-vdW-DF2": 1.66, "PBE0-D3(BJ)": 1.78}], "agreement": {"margin": 0.1, "all methods": {"on_each_member's_sign": {"agree": 2, "disagree": 0}, "on_each_pair's_order": {"agree": 1, "disagree": 0}}, "r²SCAN against r²SCAN+rVV10": {"on_each_member's_sign": {"agree": 2, "disagree": 0}, "on_each_pair's_order": {"agree": 1, "disagree": 0}, "mean_difference": 0.01, "mean_absolute_difference_as_percent_of_the_mean_size": 0.5, "mean_absolute_difference_in_changes_between_members_as_percent_of_their_mean_size": 0.0}, "rev-vdW-DF2 against r²SCAN+rVV10": {"on_each_member's_sign": {"agree": 2, "disagree": 0}, "on_each_pair's_order": {"agree": 1, "disagree": 0}, "mean_difference": -0.11, "mean_absolute_difference_as_percent_of_the_mean_size": 5.6, "mean_absolute_difference_in_changes_between_members_as_percent_of_their_mean_size": 10.5}, "PBE0-D3(BJ) against r²SCAN+rVV10": {"on_each_member's_sign": {"agree": 2, "disagree": 0}, "on_each_pair's_order": {"agree": 1, "disagree": 0}, "mean_difference": 0.03, "mean_absolute_difference_as_percent_of_the_mean_size": 2.0, "mean_absolute_difference_in_changes_between_members_as_percent_of_their_mean_size": 21.1}}}, {"quantity": "the lowest energy of reaction, in eV", "methods_and_checks": ["Plane-wave PAW DFT in VASP 6.6.1, at Γ, in periodic amorphous cells with no surface, which a learned potential quenched or annealed and DFT relaxed. The learned potential PET-MAD searched the bonds, and r²SCAN+rVV10 repeated a few. The other methods are single points at its structures. A molecule H–Y splits across a bond M–X, to give M–Y and X–H. It reacts, with no second one to help it, and energies have no zero-point term. A top is a path's highest saddle, and its barrier counts from the lowest minimum found before it, inside the film. A lowest value is among the few bonds that DFT repeated, and a typical one is a mean over about three near the potential's median. Energies over the free gas include the strain of making room in a cell of fixed volume, which a surface would spare, and which can outweigh the bonds' own energies in a dense film or for a large molecule. At a metal, Y usually ends among several cations, of which M is only one and needn't be the nearest, so a film's different bonds can give much the same products. In a silicate X may have no second Si, so that the reaction there cuts no bridge between two Si. These reactions missed our thin check against measurements: the lowest energies of reaction were about 1.1 eV (530%) too low, the measured ones lay between our lowest and typical ones, and one of three orders was wrong. In small molecules all four functionals put such tops about 0.2 eV (15%) under CCSD(T)'s, so their agreement doesn't bound the error. A typical value is also unsure by about 0.2 eV (11 to 27%), from the choice of bonds. In films with a metal, a harder search moved values by up to 0.4 eV (about half their size), and a large molecule's typical ones by far more."], "members": [{"member": "Si–CH₃", "r²SCAN+rVV10": -0.73, "r²SCAN": -0.69, "rev-vdW-DF2": -0.69, "PBE0-D3(BJ)": -0.74}, {"member": "Si–O", "r²SCAN+rVV10": 0.15, "r²SCAN": 0.44, "rev-vdW-DF2": 0.15, "PBE0-D3(BJ)": 0.12}], "agreement": {"margin": 0.1, "all methods": {"on_each_member's_sign": {"agree": 2, "disagree": 0}, "on_each_pair's_order": {"agree": 1, "disagree": 0}}, "r²SCAN against r²SCAN+rVV10": {"on_each_member's_sign": {"agree": 2, "disagree": 0}, "on_each_pair's_order": {"agree": 1, "disagree": 0}, "mean_difference": 0.165, "mean_absolute_difference_as_percent_of_the_mean_size": 37.5, "mean_absolute_difference_in_changes_between_members_as_percent_of_their_mean_size": 28.4}, "rev-vdW-DF2 against r²SCAN+rVV10": {"on_each_member's_sign": {"agree": 2, "disagree": 0}, "on_each_pair's_order": {"agree": 1, "disagree": 0}, "mean_difference": 0.02, "mean_absolute_difference_as_percent_of_the_mean_size": 4.5, "mean_absolute_difference_in_changes_between_members_as_percent_of_their_mean_size": 4.5}, "PBE0-D3(BJ) against r²SCAN+rVV10": {"on_each_member's_sign": {"agree": 2, "disagree": 0}, "on_each_pair's_order": {"agree": 1, "disagree": 0}, "mean_difference": -0.02, "mean_absolute_difference_as_percent_of_the_mean_size": 4.5, "mean_absolute_difference_in_changes_between_members_as_percent_of_their_mean_size": 2.3}}}, {"quantity": "a typical top over the free gas, in eV", "methods_and_checks": ["Plane-wave PAW DFT in VASP 6.6.1, at Γ, in periodic amorphous cells with no surface, which a learned potential quenched or annealed and DFT relaxed. The learned potential PET-MAD searched the bonds, and r²SCAN+rVV10 repeated a few. The other methods are single points at its structures. A molecule H–Y splits across a bond M–X, to give M–Y and X–H. It reacts, with no second one to help it, and energies have no zero-point term. A top is a path's highest saddle, and its barrier counts from the lowest minimum found before it, inside the film. A lowest value is among the few bonds that DFT repeated, and a typical one is a mean over about three near the potential's median. Energies over the free gas include the strain of making room in a cell of fixed volume, which a surface would spare, and which can outweigh the bonds' own energies in a dense film or for a large molecule. At a metal, Y usually ends among several cations, of which M is only one and needn't be the nearest, so a film's different bonds can give much the same products. In a silicate X may have no second Si, so that the reaction there cuts no bridge between two Si. These reactions missed our thin check against measurements: the lowest energies of reaction were about 1.1 eV (530%) too low, the measured ones lay between our lowest and typical ones, and one of three orders was wrong. In small molecules all four functionals put such tops about 0.2 eV (15%) under CCSD(T)'s, so their agreement doesn't bound the error. A typical value is also unsure by about 0.2 eV (11 to 27%), from the choice of bonds. In films with a metal, a harder search moved values by up to 0.4 eV (about half their size), and a large molecule's typical ones by far more."], "members": [{"member": "Si–CH₃", "note": "It's over 3 bonds.", "r²SCAN+rVV10": 2.23, "r²SCAN": 2.53, "rev-vdW-DF2": 2.25, "PBE0-D3(BJ)": 2.29}, {"member": "Si–O", "note": "It's over 3 bonds.", "r²SCAN+rVV10": 1.89, "r²SCAN": 2.2, "rev-vdW-DF2": 1.84, "PBE0-D3(BJ)": 1.89}], "agreement": {"margin": 0.1, "all methods": {"on_each_member's_sign": {"agree": 2, "disagree": 0}, "on_each_pair's_order": {"agree": 1, "disagree": 0}}, "r²SCAN against r²SCAN+rVV10": {"on_each_member's_sign": {"agree": 2, "disagree": 0}, "on_each_pair's_order": {"agree": 1, "disagree": 0}, "mean_difference": 0.305, "mean_absolute_difference_as_percent_of_the_mean_size": 14.8, "mean_absolute_difference_in_changes_between_members_as_percent_of_their_mean_size": 2.9}, "rev-vdW-DF2 against r²SCAN+rVV10": {"on_each_member's_sign": {"agree": 2, "disagree": 0}, "on_each_pair's_order": {"agree": 1, "disagree": 0}, "mean_difference": -0.015, "mean_absolute_difference_as_percent_of_the_mean_size": 1.7, "mean_absolute_difference_in_changes_between_members_as_percent_of_their_mean_size": 20.6}, "PBE0-D3(BJ) against r²SCAN+rVV10": {"on_each_member's_sign": {"agree": 2, "disagree": 0}, "on_each_pair's_order": {"agree": 1, "disagree": 0}, "mean_difference": 0.03, "mean_absolute_difference_as_percent_of_the_mean_size": 1.5, "mean_absolute_difference_in_changes_between_members_as_percent_of_their_mean_size": 17.6}}}, {"quantity": "a typical barrier, in eV", "methods_and_checks": ["Plane-wave PAW DFT in VASP 6.6.1, at Γ, in periodic amorphous cells with no surface, which a learned potential quenched or annealed and DFT relaxed. The learned potential PET-MAD searched the bonds, and r²SCAN+rVV10 repeated a few. The other methods are single points at its structures. A molecule H–Y splits across a bond M–X, to give M–Y and X–H. It reacts, with no second one to help it, and energies have no zero-point term. A top is a path's highest saddle, and its barrier counts from the lowest minimum found before it, inside the film. A lowest value is among the few bonds that DFT repeated, and a typical one is a mean over about three near the potential's median. Energies over the free gas include the strain of making room in a cell of fixed volume, which a surface would spare, and which can outweigh the bonds' own energies in a dense film or for a large molecule. At a metal, Y usually ends among several cations, of which M is only one and needn't be the nearest, so a film's different bonds can give much the same products. In a silicate X may have no second Si, so that the reaction there cuts no bridge between two Si. These reactions missed our thin check against measurements: the lowest energies of reaction were about 1.1 eV (530%) too low, the measured ones lay between our lowest and typical ones, and one of three orders was wrong. In small molecules all four functionals put such tops about 0.2 eV (15%) under CCSD(T)'s, so their agreement doesn't bound the error. A typical value is also unsure by about 0.2 eV (11 to 27%), from the choice of bonds. In films with a metal, a harder search moved values by up to 0.4 eV (about half their size), and a large molecule's typical ones by far more."], "members": [{"member": "Si–CH₃", "note": "It's over 3 bonds.", "r²SCAN+rVV10": 2.52, "r²SCAN": 2.54, "rev-vdW-DF2": 2.47, "PBE0-D3(BJ)": 2.58}, {"member": "Si–O", "note": "It's over 3 bonds.", "r²SCAN+rVV10": 2.14, "r²SCAN": 2.18, "rev-vdW-DF2": 2.04, "PBE0-D3(BJ)": 2.16}], "agreement": {"margin": 0.1, "all methods": {"on_each_member's_sign": {"agree": 2, "disagree": 0}, "on_each_pair's_order": {"agree": 1, "disagree": 0}}, "r²SCAN against r²SCAN+rVV10": {"on_each_member's_sign": {"agree": 2, "disagree": 0}, "on_each_pair's_order": {"agree": 1, "disagree": 0}, "mean_difference": 0.03, "mean_absolute_difference_as_percent_of_the_mean_size": 1.3, "mean_absolute_difference_in_changes_between_members_as_percent_of_their_mean_size": 5.3}, "rev-vdW-DF2 against r²SCAN+rVV10": {"on_each_member's_sign": {"agree": 2, "disagree": 0}, "on_each_pair's_order": {"agree": 1, "disagree": 0}, "mean_difference": -0.075, "mean_absolute_difference_as_percent_of_the_mean_size": 3.2, "mean_absolute_difference_in_changes_between_members_as_percent_of_their_mean_size": 13.2}, "PBE0-D3(BJ) against r²SCAN+rVV10": {"on_each_member's_sign": {"agree": 2, "disagree": 0}, "on_each_pair's_order": {"agree": 1, "disagree": 0}, "mean_difference": 0.04, "mean_absolute_difference_as_percent_of_the_mean_size": 1.7, "mean_absolute_difference_in_changes_between_members_as_percent_of_their_mean_size": 10.5}}}, {"quantity": "a typical energy of reaction, in eV", "methods_and_checks": ["Plane-wave PAW DFT in VASP 6.6.1, at Γ, in periodic amorphous cells with no surface, which a learned potential quenched or annealed and DFT relaxed. The learned potential PET-MAD searched the bonds, and r²SCAN+rVV10 repeated a few. The other methods are single points at its structures. A molecule H–Y splits across a bond M–X, to give M–Y and X–H. It reacts, with no second one to help it, and energies have no zero-point term. A top is a path's highest saddle, and its barrier counts from the lowest minimum found before it, inside the film. A lowest value is among the few bonds that DFT repeated, and a typical one is a mean over about three near the potential's median. Energies over the free gas include the strain of making room in a cell of fixed volume, which a surface would spare, and which can outweigh the bonds' own energies in a dense film or for a large molecule. At a metal, Y usually ends among several cations, of which M is only one and needn't be the nearest, so a film's different bonds can give much the same products. In a silicate X may have no second Si, so that the reaction there cuts no bridge between two Si. These reactions missed our thin check against measurements: the lowest energies of reaction were about 1.1 eV (530%) too low, the measured ones lay between our lowest and typical ones, and one of three orders was wrong. In small molecules all four functionals put such tops about 0.2 eV (15%) under CCSD(T)'s, so their agreement doesn't bound the error. A typical value is also unsure by about 0.2 eV (11 to 27%), from the choice of bonds. In films with a metal, a harder search moved values by up to 0.4 eV (about half their size), and a large molecule's typical ones by far more."], "members": [{"member": "Si–CH₃", "note": "It's over 3 bonds.", "r²SCAN+rVV10": -0.67, "r²SCAN": -0.63, "rev-vdW-DF2": -0.62, "PBE0-D3(BJ)": -0.67}, {"member": "Si–O", "note": "It's over 3 bonds.", "r²SCAN+rVV10": 0.76, "r²SCAN": 1.08, "rev-vdW-DF2": 0.79, "PBE0-D3(BJ)": 0.72}], "agreement": {"margin": 0.1, "all methods": {"on_each_member's_sign": {"agree": 2, "disagree": 0}, "on_each_pair's_order": {"agree": 1, "disagree": 0}}, "r²SCAN against r²SCAN+rVV10": {"on_each_member's_sign": {"agree": 2, "disagree": 0}, "on_each_pair's_order": {"agree": 1, "disagree": 0}, "mean_difference": 0.18, "mean_absolute_difference_as_percent_of_the_mean_size": 25.2, "mean_absolute_difference_in_changes_between_members_as_percent_of_their_mean_size": 19.6}, "rev-vdW-DF2 against r²SCAN+rVV10": {"on_each_member's_sign": {"agree": 2, "disagree": 0}, "on_each_pair's_order": {"agree": 1, "disagree": 0}, "mean_difference": 0.04, "mean_absolute_difference_as_percent_of_the_mean_size": 5.6, "mean_absolute_difference_in_changes_between_members_as_percent_of_their_mean_size": 1.4}, "PBE0-D3(BJ) against r²SCAN+rVV10": {"on_each_member's_sign": {"agree": 2, "disagree": 0}, "on_each_pair's_order": {"agree": 1, "disagree": 0}, "mean_difference": -0.02, "mean_absolute_difference_as_percent_of_the_mean_size": 2.8, "mean_absolute_difference_in_changes_between_members_as_percent_of_their_mean_size": 2.8}}}]}